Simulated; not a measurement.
{"material": "amorphous SiO₂/largely crystalline HfO₂ with an oxide layer of 50% Ra and 50% Zr, at 10.9×10¹⁴ cations/cm²", "family": "thinner and thicker dipole layers between amorphous silica and largely crystalline hafnia", "design": {"dopant": "Ra", "codopant": "Zr", "share": 50, "cations": 12}, "added_cations_1e14_per_cm2": {"Ra": 5.44, "Zr": 5.44}, "method": "Learned potentials made this structure. NEP89 quenched the two films, and PET-MAD relaxed them, and then, with every mass set to 25 u, melted the middle of the stack at 5000 K, held it at 3200 K for 4.5 ps, cooled it to 1400 K in 9 ps and then to 100 K, and relaxed it. r²SCAN at 500 eV (PAW, Γ point, dipole correction) then relaxed it for up to 12 steps, towards 0.12 eV/Å. Atoms tagged 0 stayed where the potentials put them, and those tagged 2 moved as one body. The undoped stacks' and crystalline oxides' values were calculated beforehand in the DFT code, with the same PAW files. A threshold shift is the vacuum step of a blank, which is the same stack with a layer of HfO₂, less this stack's. The blank's layer has as many cations as this one. What HSE06 adds to the blank is taken from a blank with eight. No cell was tested for whether bonds still join the silica to the hafnia.", "check_against_measurements": "At this dose the method failed its check. With La, Al and Y, mean shifts from the blank were 0.37 V off, where predicting no shift gives 0.29, though the three came out in the measured order. From the stack with no layer, which wasn't the check's zero, they were 0.20 V off. The measured values were interpolated or scaled from other doses, and the other elements and quantities are unchecked at this one. No measured shift was compared for Ra. No measured shift was compared for Zr.", "limits": "There is no silicon channel, gate metal or fixed charge, and the layer was put at the interface by hand. The potentials have no explicit long-range electrostatics. PET-MAD's energies favour large dipoles more than r²SCAN's do, so it probably exaggerates differences between layers. The slab's free faces can set its gap. The melt's height is fixed by an assumed volume for each oxide, which the added thickness mostly repeats.", "note": "This is one small glass. Its step scatters from glass to glass by 0.6 to 1.2 V, depending on the layer, so only the mean of many is a prediction. A state's shares are as the DFT code divides it among the atoms, and another division would give other shares.", "zero_of_the_shifts": "The blank only adds HfO₂ to HfO₂, which should shift nothing, yet its vacuum step lies 0.41 ± 0.05 V from that of the stack with no layer, for an unknown cause. So the zero of these shifts is unsure by about that much, and those from the blank were mostly more negative than the measured ones.", "threshold_shift_of_all_cells_V": {"mean": -0.946, "standard_error": 0.072, "cells": 127, "mean_from_the_stack_with_no_layer": -0.534}, "r2SCAN": {"vacuum_step_hafnia_less_silica_eV": -0.839, "slab_gap_eV": 3.836, "highest_filled_state_shares": {"Si": 0.0, "O": 0.94, "Hf": 0.05, "Ra": 0.01, "Zr": 0.0}, "lowest_empty_state_shares": {"Si": 0.02, "O": 0.55, "Hf": 0.15, "Ra": 0.12, "Zr": 0.16}, "threshold_shift_V": -1.722, "largest_force_left_eV_per_angstrom": 0.365, "dopants": {"Ra": {"effective_coordination_number": 6.07, "oxygen_bond_angstrom": 2.843, "share_of_its_oxygens_on_Si": 0.16, "share_of_its_oxygens_on_Hf": 0.74}, "Zr": {"effective_coordination_number": 4.99, "oxygen_bond_angstrom": 2.062, "share_of_its_oxygens_on_Si": 0.44, "share_of_its_oxygens_on_Hf": 0.44}}, "Si_O_Si_bridges": 42, "oxygens_on_one_Si": 12, "O_O_bonds": 0}, "structure_from_the_learned_potentials": {"cell_angstrom": [10.5, 10.5, 31.0], "elements": "Si O O O O O Si Si Si O O Si O O O O Si O Si O O Si Si O O O Si O O Si O O Si Si O Si O Si O O Si Si Si O O O O O Si O O O O O O O O O Si O O O Si O Si O Si O O O Si O Hf Hf Hf O O O O O O O O O O O O Hf Hf Hf O O Hf Hf Hf O Hf Hf O Hf Hf O O O O O Hf O O O Hf Hf O Hf O O O Hf O Hf O O O O O O O O Hf O O O O O O Hf Hf Hf O Hf O O O O O Ra Zr O O O Ra Zr O O O O O O O O Zr O Zr O Zr Ra Ra O Ra O Zr Ra O O", "tags": "111000101110100101011000000101000111100011001001010100101011011010010101222211222112211111121122212121211122111121112212211112222212212122211122111111111111111111111111111111", "positions_angstrom": [[9.218, 6.59, 10.802], [9.05, 5.351, 9.779], [6.001, 9.451, 10.077], [1.648, 9.165, 5.505], [3.771, 7.743, 5.127], [7.476, 1.032, 5.768], [2.209, 3.829, 10.778], [8.667, 5.42, 8.181], [7.222, 1.649, 11.574], [1.522, 2.699, 11.732], [5.882, 4.955, 10.275], [5.131, 8.196, 5.914], [10.281, 1.973, 14.418], [7.151, 5.95, 8.061], [3.136, 3.356, 7.07], [9.891, 7.863, 10.076], [9.757, 3.975, 6.159], [2.126, 5.243, 11.489], [4.71, 3.02, 7.042], [3.738, 3.468, 10.613], [1.636, 4.188, 9.317], [0.182, 9.459, 6.121], [2.316, 7.725, 5.823], [6.136, 0.165, 7.79], [9.752, 8.157, 5.784], [8.655, 4.036, 7.347], [6.038, 0.501, 6.231], [1.858, 0.573, 13.536], [9.465, 2.635, 5.354], [1.354, 6.287, 12.388], [4.958, 1.707, 6.104], [1.26, 6.576, 5.404], [10.224, 6.617, 5.969], [3.707, 7.878, 11.351], [3.852, 1.776, 12.743], [5.234, 3.451, 10.082], [6.458, 5.107, 12.991], [5.891, 5.716, 7.072], [1.317, 1.88, 8.372], [0.708, 3.971, 6.876], [6.951, 10.341, 9.127], [6.262, 5.806, 11.607], [0.189, 0.71, 8.531], [9.818, 6.382, 7.54], [8.488, 9.371, 11.555], [0.458, 9.828, 7.697], [9.933, 0.17, 5.405], [6.048, 2.673, 11.226], [9.016, 1.282, 6.122], [5.15, 7.07, 11.705], [6.062, 6.858, 5.898], [10.369, 0.125, 10.023], [9.345, 1.273, 7.742], [4.539, 5.926, 7.964], [3.477, 7.614, 9.79], [2.402, 7.455, 7.434], [5.875, 8.966, 13.87], [9.585, 5.311, 5.231], [2.312, 2.09, 13.04], [4.168, 9.334, 11.841], [4.741, 8.423, 7.485], [7.633, 6.828, 11.373], [8.885, 2.699, 14.002], [5.104, 2.772, 8.587], [9.299, 9.379, 10.144], [5.697, 9.625, 5.408], [1.774, 3.389, 7.941], [2.321, 7.596, 12.18], [5.662, 4.224, 6.473], [0.348, 7.559, 19.23], [3.788, 7.325, 8.24], [8.29, 9.459, 8.86], [4.343, 4.536, 25.433], [7.843, 9.789, 25.451], [6.093, 1.872, 24.336], [7.843, 0.757, 24.059], [2.872, 7.092, 22.158], [9.305, 4.232, 14.496], [6.095, 8.494, 25.82], [4.344, 3.283, 23.848], [7.847, 8.538, 23.866], [4.856, 6.177, 19.743], [6.134, 7.201, 22.254], [6.091, 5.684, 25.866], [6.09, 0.438, 25.872], [6.149, 1.98, 22.167], [4.375, 1.799, 20.083], [9.419, 6.361, 20.127], [4.554, 6.123, 21.672], [4.837, 8.111, 16.024], [5.684, 4.397, 21.827], [4.343, 0.756, 24.051], [2.147, 7.268, 15.34], [7.606, 3.446, 21.743], [4.343, 9.791, 25.448], [0.843, 0.757, 24.052], [0.843, 4.538, 25.438], [7.333, 8.991, 18.102], [4.346, 8.536, 23.865], [4.241, 2.928, 21.744], [7.842, 4.536, 25.437], [2.971, 4.404, 21.282], [2.593, 0.44, 25.869], [6.129, 7.317, 17.498], [6.156, 9.746, 21.23], [6.594, 9.358, 16.202], [2.595, 7.126, 24.345], [9.59, 3.244, 25.812], [9.582, 2.461, 22.1], [7.661, 2.189, 14.968], [6.624, 5.746, 18.725], [10.466, 9.244, 18.201], [9.596, 8.497, 25.822], [7.729, 8.568, 21.765], [8.995, 8.436, 17.116], [7.753, 7.806, 19.787], [7.844, 6.012, 24.053], [9.592, 1.875, 24.34], [6.115, 0.047, 18.442], [9.595, 7.128, 24.346], [2.595, 5.685, 25.866], [0.739, 10.403, 16.704], [9.119, 10.065, 21.644], [9.278, 7.193, 21.998], [8.871, 10.393, 18.818], [2.594, 3.245, 25.804], [0.839, 3.284, 23.854], [9.594, 0.44, 25.873], [2.593, 1.874, 24.335], [7.843, 3.285, 23.851], [0.847, 10.369, 19.64], [9.593, 5.685, 25.866], [0.845, 6.009, 24.052], [1.471, 5.822, 13.913], [0.844, 8.535, 23.864], [9.709, 0.961, 20.447], [0.843, 9.791, 25.447], [6.094, 7.127, 24.345], [6.092, 3.242, 25.805], [1.01, 3.47, 21.649], [8.648, 5.713, 18.236], [7.882, 2.085, 20.143], [4.345, 6.01, 24.048], [2.593, 8.497, 25.818], [4.142, 6.54, 15.075], [2.314, 5.79, 18.746], [0.81, 4.097, 15.227], [0.278, 5.026, 20.674], [7.54, 1.067, 10.084], [10.24, 6.323, 12.056], [8.731, 7.026, 14.942], [0.278, 10.361, 14.761], [0.705, 2.38, 20.044], [5.069, 0.936, 15.015], [3.121, 7.855, 17.115], [1.09, 5.868, 16.335], [8.854, 10.019, 14.485], [6.216, 4.265, 17.582], [3.312, 9.138, 14.969], [0.607, 8.371, 14.663], [6.154, 0.858, 20.216], [7.83, 4.952, 20.482], [6.531, 8.932, 11.888], [2.325, 3.161, 14.276], [6.942, 0.184, 14.763], [2.577, 1.415, 17.968], [5.156, 3.877, 14.839], [2.499, 1.974, 22.246], [8.724, 3.143, 17.652], [0.934, 3.22, 16.927], [4.041, 10.421, 13.605], [2.277, 9.517, 21.703], [8.409, 2.391, 12.442], [6.588, 0.489, 12.563]]}, "structure_after_r2SCAN": {"cell_angstrom": [10.5, 10.5, 31.0], "elements": "Si O O O O O Si Si Si O O Si O O O O Si O Si O O Si Si O O O Si O O Si O O Si Si O Si O Si O O Si Si Si O O O O O Si O O O O O O O O O Si O O O Si O Si O Si O O O Si O Hf Hf Hf O O O O O O O O O O O O Hf Hf Hf O O Hf Hf Hf O Hf Hf O Hf Hf O O O O O Hf O O O Hf Hf O Hf O O O Hf O Hf O O O O O O O O Hf O O O O O O Hf Hf Hf O Hf O O O O O Ra Zr O O O Ra Zr O O O O O O O O Zr O Zr O Zr Ra Ra O Ra O Zr Ra O O", "tags": "111000101110100101011000000101000111100011001001010100101011011010010101222211222112211111121122212121211122111121112212211112222212212122211122111111111111111111111111111111", "positions_angstrom": [[9.147, 6.54, 10.821], [9.015, 5.319, 9.767], [5.911, 9.459, 10.049], [1.648, 9.165, 5.505], [3.771, 7.743, 5.127], [7.476, 1.032, 5.768], [2.103, 3.683, 10.782], [8.667, 5.42, 8.181], [7.121, 1.606, 11.604], [1.344, 2.534, 11.65], [5.742, 4.915, 10.333], [5.131, 8.196, 5.914], [9.945, 1.814, 14.598], [7.151, 5.95, 8.061], [3.136, 3.356, 7.07], [9.809, 7.834, 10.116], [9.757, 3.975, 6.159], [2.085, 5.042, 11.6], [4.71, 3.02, 7.042], [3.619, 3.285, 10.56], [1.582, 4.176, 9.323], [0.182, 9.459, 6.121], [2.316, 7.725, 5.823], [6.136, 0.165, 7.79], [9.752, 8.157, 5.784], [8.655, 4.036, 7.347], [6.038, 0.501, 6.231], [1.522, 0.435, 13.571], [9.465, 2.635, 5.354], [1.278, 6.134, 12.42], [4.958, 1.707, 6.104], [1.26, 6.576, 5.404], [10.224, 6.617, 5.969], [3.604, 7.815, 11.349], [3.559, 1.604, 12.802], [5.14, 3.398, 10.113], [6.288, 5.121, 13.074], [5.891, 5.716, 7.072], [1.317, 1.88, 8.372], [0.708, 3.971, 6.876], [6.91, 10.34, 9.149], [6.156, 5.777, 11.66], [0.189, 0.71, 8.531], [9.818, 6.382, 7.54], [8.412, 9.381, 11.552], [0.458, 9.828, 7.697], [9.933, 0.17, 5.405], [5.933, 2.62, 11.26], [9.016, 1.282, 6.122], [5.069, 7.059, 11.695], [6.062, 6.858, 5.898], [10.34, 0.096, 10.006], [9.345, 1.273, 7.742], [4.539, 5.926, 7.964], [3.416, 7.558, 9.778], [2.402, 7.455, 7.434], [5.667, 8.956, 13.739], [9.585, 5.311, 5.231], [2.012, 1.933, 13.048], [3.978, 9.3, 11.803], [4.741, 8.423, 7.485], [7.566, 6.756, 11.399], [8.571, 2.545, 14.11], [5.104, 2.772, 8.587], [9.247, 9.366, 10.164], [5.697, 9.625, 5.408], [1.774, 3.389, 7.941], [2.236, 7.436, 12.161], [5.662, 4.224, 6.473], [-0.345, 7.171, 19.342], [3.788, 7.325, 8.24], [8.246, 9.455, 8.87], [3.498, 4.004, 25.424], [6.998, 9.256, 25.442], [5.247, 1.34, 24.327], [6.998, 0.224, 24.05], [2.075, 6.5, 22.123], [8.955, 4.075, 14.606], [5.249, 7.962, 25.811], [3.499, 2.751, 23.839], [7.001, 8.006, 23.857], [4.122, 5.708, 19.712], [5.273, 6.579, 22.255], [5.245, 5.151, 25.857], [5.244, -0.095, 25.863], [5.371, 1.418, 22.199], [3.681, 1.05, 20.185], [8.75, 5.971, 20.231], [3.709, 5.501, 21.608], [4.229, 7.926, 16.457], [4.872, 3.794, 21.751], [3.498, 0.224, 24.042], [1.684, 7.159, 15.402], [6.804, 2.943, 21.703], [3.497, 9.258, 25.439], [-0.003, 0.225, 24.043], [-0.003, 4.005, 25.429], [6.869, 8.531, 18.085], [3.5, 8.003, 23.856], [3.466, 2.306, 21.723], [6.996, 4.004, 25.428], [2.216, 3.768, 21.116], [1.747, -0.092, 25.86], [5.639, 6.913, 17.531], [5.009, 9.112, 21.447], [6.092, 9.089, 16.25], [1.749, 6.594, 24.336], [8.744, 2.712, 25.802], [8.803, 1.881, 22.111], [7.299, 1.998, 14.97], [5.986, 5.332, 18.804], [9.976, 8.852, 18.266], [8.75, 7.964, 25.813], [6.728, 7.984, 21.77], [8.581, 8.003, 17.144], [7.009, 7.343, 19.815], [6.998, 5.479, 24.044], [8.747, 1.342, 24.331], [5.343, -0.791, 18.67], [8.749, 6.595, 24.337], [1.749, 5.152, 25.857], [0.331, 10.023, 16.794], [7.616, 9.754, 21.338], [8.416, 6.785, 22.074], [8.311, 10.055, 18.662], [1.749, 2.712, 25.795], [-0.007, 2.752, 23.845], [8.749, -0.093, 25.864], [1.748, 1.341, 24.326], [6.997, 2.752, 23.842], [0.077, 9.9, 19.922], [8.747, 5.152, 25.857], [-0.001, 5.477, 24.043], [1.307, 5.683, 13.947], [-0.002, 8.002, 23.855], [8.904, 0.478, 20.445], [-0.002, 9.259, 25.438], [5.248, 6.594, 24.336], [5.246, 2.71, 25.796], [0.203, 2.956, 21.622], [8.033, 5.3, 18.389], [7.093, 1.669, 20.095], [3.499, 5.477, 24.038], [1.748, 7.964, 25.809], [3.657, 6.405, 15.396], [1.522, 5.386, 18.744], [0.454, 3.971, 15.265], [-0.434, 4.623, 20.832], [7.477, 1.073, 10.096], [10.18, 6.189, 12.029], [8.387, 6.811, 14.894], [-0.068, 10.194, 14.838], [-0.246, 2.024, 19.929], [4.746, 0.763, 15.02], [2.404, 7.744, 17.318], [0.42, 5.832, 16.256], [8.513, 9.822, 14.652], [5.66, 3.898, 17.589], [2.994, 8.952, 15.052], [0.284, 8.253, 14.479], [5.53, 0.149, 20.397], [7.095, 4.535, 20.592], [6.431, 8.959, 11.864], [1.944, 3.038, 14.236], [6.588, -0.044, 14.836], [1.837, 1.203, 18.256], [4.801, 3.645, 14.798], [1.663, 1.449, 22.221], [8.16, 2.804, 17.705], [0.676, 3.204, 16.999], [3.7, 10.222, 13.665], [2.114, 9.072, 21.687], [8.275, 2.351, 12.495], [6.504, 0.441, 12.561]]}, "run_times": ["melt and quench of 2 cells with the learned potential PET-MAD, 64 runs (174 atoms): 2,303 to 6,166 s each on 4 vCPUs (AMD EPYC, Intel Xeon).", "r²SCAN relaxation, 127 runs (174 atoms): 258 to 2,136 s each on 16 vCPUs (AMD EPYC, Intel Xeon).", "HSE06 single point, 4 runs (174 atoms): 678 to 1,135 s each on 16 vCPUs (AMD EPYC)."]}